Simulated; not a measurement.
{"formula": "CuAlOSe", "space_group": "P4/nmm", "property": "surface energy and work function", "of": {"face": "(2 1 1)", "termination": "Al, with CuO at 0.14 Å beneath it as cut"}, "method": {"name": "r²SCAN on a slab", "program": "dft"}, "notes": ["The cut breaks 8.6 Al–O (1.93 Å), 8.6 Cu–Se (2.49 Å) and 5.7 Cu–Cu (2.49 Å) bonds per nm², besides 11.4 Al–Se (3.08 Å) contacts, for the two new faces together.", "The slab is bare and stoichiometric. A learned potential (PET-OMat) chose its cut and starting positions, from which r²SCAN relaxed it, with its middle held.", "The remaining notes are on the crystal's structure and ground state.", "r²SCAN puts Cu's and Ag's filled d levels too high, so such a compound's gap is typically 0.6 to 1.1 eV too narrow, and can close."], "structure": {"origin_choice": 2, "cell": {"a": 3.521, "c": 8.746}, "sites": [["Cu", "2a", 0.75, 0.25, 0], ["Al", "2c", 0.25, 0.25, 0.4087], ["O", "2b", 0.75, 0.25, 0.5], ["Se", "2c", 0.25, 0.25, 0.7985]], "relaxed_in": "r²SCAN", "starting_structure": "a calculated one from the Open Quantum Materials Database", "slab": {"atoms": 56, "thickness_A": 10.8, "surface_cell": {"a": 7.87, "b": 9.43, "gamma": 109.5}}}, "values": {"surface_energy_J_per_m2": null, "work_function_eV": null}, "ground_state": {"method": "r²SCAN", "program": "dft", "energy_above_hull_meV_per_atom": 447, "magnetic_order": "none"}, "notes_on_the_results": {"notes": ["The relaxed slab lies lower in energy than the crystal, so it has found another structure. So its figures are unreliable, and none is given as a value."], "on_the_method": {"known_error": "None applies, since it gives no value."}}, "run_times": {"this_property": ["The learned potential PET-OMat, first guess at the structure, which DFT may not use (8 atoms): 8 s on 4 vCPUs (Intel Xeon).", "The learned potential PET-OMat, screening and relaxations of candidate slabs, 4 runs (at most 112 atoms): from 2.8 min (1 face) to 14 min (12 faces) on 16 vCPUs (AMD EPYC), summing to 25 min.", "r²SCAN relaxation in a fixed cell, 3 runs (cell with vacuum): from 54 s (32 atoms, 44 k-points, 9 steps) to 3.5 min (56 atoms, 20 k-points, 9 steps) on 16 vCPUs, summing to 6.2 min.", "r²SCAN single point, 2 runs (cell with vacuum): 38 s (32 atoms, 96 k-points) and 83 s (56 atoms, 42 k-points) on 16 vCPUs (AMD EPYC).", "r²SCAN single point, 4 runs: from 45 s (8 atoms, 1,920 k-points) to 6.3 min (40 atoms, 64 k-points, cell with vacuum) on 4 vCPUs, summing to 9.3 min.", "Together these used 9.6 vCPU-hours.", "These runs were for 3 cuts of its faces together."]}}